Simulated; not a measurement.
{"formula": "BaAl(BO3)F2", "space_group": "P-62c", "property": "point defect", "of": {"defect": "Si on Al's site"}, "method": {"name": "r²SCAN supercell at one k-point, searched from several starting structures in PBEsol, corrected for its size, and set against HSE06's band edges", "program": "VASP 6.6.1, with our DFT code for the band edges and the permittivity, and pydefect 0.10.1 for the correction", "known_error": "Twenty donors' levels were 0.15 eV from measured ones on average, but the seven deeper than 0.1 eV were 0.4 off and the worst 1.4; formation energies were 0.5 eV off for Schottky and Frenkel pairs, nearly all in halides, and a like calculation of neutral oxygen vacancies was 0.8 eV off."}, "notes": ["Charges from +1 to −3 were calculated, in a supercell of 64 atoms whose images lie 9.8 Å apart. There, at one mean-value k-point, away from Γ, VASP relaxed 20 defect structures with PBEsol, and then, with r²SCAN, the best at each charge that the defect held. A relaxation stops, often at its first step in the second functional, once it is predicted to gain under 4 meV more in the first or 8 meV in the second, and that gain is counted. One that runs out of steps may have up to 50 meV left. The size correction (after Kumagai and Oba) uses a static permittivity of 8.7 to 9.3 by axis.", "The remaining notes are on the crystal's structure and ground state.", "The gap in r²SCAN is typically 20 to 30% too narrow, by our tests."], "caution": "Some of these results are doubtful; see the notes after them.", "structure": {"cell": {"a": 4.887, "c": 9.373}, "sites": [["Ba", "2a", 0, 0, 0], ["Al", "2c", "1/3", "2/3", 0.25], ["B", "2d", "2/3", "1/3", 0.25], ["O", "6h", 0.3829, 0.0555, 0.25], ["F", "4f", "1/3", "2/3", 0.0538]], "relaxed_in": "r²SCAN", "starting_structure": "a measured one from the Crystallography Open Database"}, "values": {"host_band_gap_eV": 8.3, "stable_charges": [1, -1], "further_charges_may_be_stable": true, "transition_levels": [{"charges": "+1/-1", "above_valence_band_eV": 6.45, "below_conduction_band_eV": 1.85}], "formation_energy_with_fermi_level_at_valence_band_top_eV": {"+1": -3.91, "0": 3.5, "-1": 9.0}, "formation_energy_with_fermi_level_in_mid_gap_eV": 0.24, "growth_for_these_energies": {"favours_the_defect": "most", "chemical_potentials_from_elements_at_0_K_eV": {"Si": -0.53, "Al": -1.98}, "in_equilibrium_with": ["solid BaF₂ from the Materials Project", "solid B₆O from the Materials Project", "solid Ba₃Al₂F₁₂ from the Materials Project", "solid BaAl₂Si₂O₈ from the Materials Project", "solid BaSi₂B₂O₈ from the Materials Project"]}}, "ground_state": {"method": "r²SCAN", "program": "our DFT code", "energy_above_hull_meV_per_atom": 0, "magnetic_order": "none"}, "notes_on_the_results": {"notes": ["Aligned by the mean electrostatic potential, HSE06's valence-band top lies 0.91 eV below r²SCAN's, and its conduction-band bottom 0.21 eV above r²SCAN's, whose gap is 7.18 eV with the supercell's settings. Unless it is said below, a deep level stays put while those edges move, so its depth changes by that edge's shift.", "The level (+1/−1) takes more than one electron at once (negative U), and there the charge 0 lies 0.95 eV higher.", "At a charge of +1, it has 3 O at 1.66 Å and 2 F at 1.75 Å, where Al had 3 O at 1.79 Å and 2 F at 1.84 Å. At a charge of −1, it has 2 O at 1.71 to 1.75 Å and 1 F at 1.76 Å, where Al had 3 O at 1.79 Å and 2 F at 1.84 Å (of which 1 O is now 2.68 Å away and 1 F is now 2.80 Å away), and one F atom has moved 1.1 Å away from the defect's site. At a charge of −3, it has 2 O at 1.74 to 1.83 Å and 1 B at 2.12 Å, where Al had 3 O at 1.79 Å and 2 F at 1.84 Å (of which 1 O is now 3.13 Å away and 2 F are now 2.73 to 3.12 Å away), and lies 0.5 Å off the site, and 2 O atoms have moved 1.0 to 1.2 Å off their sites.", "The following capture's numbers are only for information, and aren't settled, since the energy of one of its two charges isn't. At a charge of −3 the defect can capture a hole from the valence-band top, which frees 7.08 eV. The atoms then move, by 7.2 amu^½ Å in mass-weighted distance, and give 1.73 eV to phonons, so the emission peaks at 5.36 eV. Of that relaxation, 0.51 eV is the correction for the cell's size, mostly for the ions' polarisation beyond it. The motion and its forces are only those within the cell. By the forces that set off that motion, the phonons' mean energy is 70 meV, and so the Huang–Rhys factor is 25. That makes the band 0.82 eV wide at half its height in the cold, and 0.87 eV at 300 K. The two states' parabolas cross 4.2 eV up, which is the classical barrier to capture without light. Any error in HSE06's gap passes into these energies. This capture is at the level (−2/−3), 7.08 eV above the valence-band top and 1.22 eV below the conduction-band bottom. That isn't among the levels above, since the state at a charge of −2 misses being stable by 0.09 eV where it comes nearest. In that state, with one unpaired electron and 54% of the atoms' spin on one Si, it has 2 O at 1.73 to 1.80 Å, where Al had 3 O at 1.79 Å and 2 F at 1.84 Å (of which 1 O is now 2.69 Å away and 2 F are now 2.89 Å away), and one O atom has moved 1.1 Å away from the defect's site.", "At a charge of −3, but for the move of the conduction-band bottom to HSE06's, electrons are bound hardly more deeply than in the perfect crystal, if at all, and may lie on the host. So that charge isn't counted. Whether a charge more negative than −1 is stable isn't known, since that turns on an energy that this method can't give.", "These numbers aren't settled, and are only for information. With the Fermi level at the valence-band top, the formation energy came out at 16.27 eV at a charge of −2 and 23.35 eV at −3. Counted from the valence-band top, the runs put the level (−1/−3) at 7.18 eV.", "F₂ and O₂ are taken as no richer than at 1000 K and 1 bar, and all else is at 0 K. With the Fermi level less than 3.91 eV above the valence-band top its energy is below zero, so it would form until it had pushed the Fermi level back.", "Only the nearest neighbours are listed, so longer bonds may be left out. HSE06 often makes so wide a gap too narrow, by a few tenths of an eV or, in the widest, by over 2 eV, so levels may lie further from one edge or both than is given, and one just inside the true gap may be missed. The edges' error also passes into the formation energies of charged states, and of those with a shallow or localised carrier.", "The remaining notes are on the crystal's structure and ground state.", "The crystal's relaxation began in space group P-6 with 16 atoms in the primitive cell, and ended within 0.03 Å of the higher symmetry of space group P-62c."]}, "run_times": {"this_property": ["Our DFT code, r²SCAN single point (16 atoms, 75 k-points): 14 s on 4 vCPUs (AMD EPYC).", "Our DFT code, HSE06 single point with band energies (16 atoms, 32 k-points, bands at 2 k-points): 30 s on 16 vCPUs (AMD EPYC).", "Our DFT code, r²SCAN single point with band energies (16 atoms, 108 k-points, bands at 4 k-points): 13 s on 4 vCPUs (AMD EPYC).", "Our DFT code, r²SCAN DFPT Γ-point phonons, permittivity and Born charges with their ground state (16 atoms, 75 k-points, further k-points of its own for the field's response): 26 s on 16 vCPUs (AMD EPYC).", "pydefect, finite-size charge corrections, 24 runs: 2 to 4 s each on 4 vCPUs (AMD EPYC), summing to 66 s.", "Its runs, timed or not, include those on the perfect crystal, and any on an element, but not those behind its hull of competing phases."]}}